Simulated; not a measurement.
{"formula": "Na2S", "space_group": "P6_3/mmc", "property": "orbital make-up of the electronic states", "method": {"name": "r²SCAN, with Löwdin's projections of the states", "program": "our DFT code", "known_error": "In our tests on 61 crystals, our DFT code and VASP agreed within 0.05 eV on a centre and 1 point on a share nine times in ten, but another choice of orbitals often changes a share by 10 to 60% of itself, and typically moves a centre by 0.1 eV, or by 0.3 for an early metal's d and 0.7 for a metal's p."}, "notes": ["Our DFT code projects the states on free atoms' orbitals, made orthogonal by Löwdin's method, and our own script averages over energy, so counts and shares are approximate.", "A shell's centre is the mean energy of the middle 80% of its filled states, over all its element's atoms, and its marks are the means around their 10% and 90% points. Its count includes its share of the bonds, so a formally empty shell has one too.", "Energies are from the valence-band top, and states are counted down to −17 eV. A shell may have gaps between its marks, so its centre is a mean and needn't be a level. Weight in a distant band can pull a mark far out, and the centre too.", "The shares of the highest filled and the lowest empty state are means over any states that are degenerate with them. Those within 0.3 eV can differ, since a flatter band nearby can outweigh that state.", "The remaining notes are on the crystal's structure and ground state.", "A real form can lie above another if it is made at high pressure or temperature. DFT can also misrank two forms, as r²SCAN puts rutile above anatase, and hcp Co above bcc.", "The gap in r²SCAN is typically 20 to 30% too narrow, by our tests."], "caution": "Some of these results are doubtful; see the notes after them.", "values": {"filled_shells": {"S 3p": {"electrons_per_atom": 5.4, "centre_eV": -1.38, "lower_mark_eV": -2.4, "upper_mark_eV": -0.6}}, "shares_within_0.3_eV_of_the_valence_band_top_percent": {"S 3p": 98, "the rest": 2}, "shares_within_0.3_eV_of_the_conduction_band_bottom_percent": {"S 3p": 5, "the rest": 95}, "shares_of_the_highest_filled_state_percent": {"S 3p": 99, "the rest": 1}, "shares_of_the_lowest_empty_state_percent": {"the rest": 100}}, "structure": {"cell": {"a": 4.629, "c": 6.498}, "sites": [["Na", "2a", 0, 0, 0], ["Na", "2c", "1/3", "2/3", 0.25], ["S", "2d", "1/3", "2/3", 0.75]], "relaxed_in": "r²SCAN", "starting_structure": "a calculated one from the Materials Project"}, "ground_state": {"method": "r²SCAN", "program": "our DFT code", "energy_above_hull_meV_per_atom": 97, "magnetic_order": "none"}, "notes_on_the_results": {"notes": ["The rest of the states lies in shells that aren't named, such as most elements' outer s, or in no orbital, as between the atoms. At the conduction-band bottom it is so large that the named shells are a poor description. Most metals' empty p shells aren't projected on, so their neighbours' counts and shares take in part of that weight.", "The remaining notes are on the crystal's structure and ground state.", "The crystal lies 97 meV per atom above another structure of this formula, a measured one (COD 4344366) in space group Fm-3m."]}, "run_times": {"this_property": ["Our DFT code, r²SCAN single point with density of states (6 atoms, 144 k-points, 1,764-point k-mesh for the density of states): 9 s on 4 vCPUs (AMD EPYC)."]}}